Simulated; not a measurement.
{"series": "Hyperfine couplings: oxygen vacancies in amorphous In–Ga–Zn oxides with Ga:Zn = 1:3", "what_changes": "In's share of the cations, and the rate of cooling where the members' names differ in it", "about": "These values are gathered from the members' own records, and the series may have further members that aren't given here. A pair of members is compared in the methods that have both. The methods disagree on it if two put it in opposite orders, each by more than any stated margin, and it's otherwise too close to tell if one is within that margin. Signs are counted likewise. A percentage is null where the mean size is within the margin. Agreement between methods doesn't show that they're right.", "quantities": [{"quantity": "the mean over a film of the standard deviation of the whole ESR pattern at charge +1, in mT", "methods_and_checks": ["Plane-wave PAW DFT in VASP 6.6.1, with the potentials In_d, Ga_d_GW, Zn, O and H, at 450 eV, in a periodic amorphous cell of about 72 metal atoms, made self-consistent at the one k-point (¼, ¼, ¼). Each run begins with a rough one in PBEsol, which in a charged cell gives a BRMIX warning, as it starts from neutral atoms. Every run is a single point at a structure that r²SCAN relaxed in our DFT code, in a cell that a learned potential had quenched. A defect's structure is a minimum from a search about one site. It needn't be the lowest there, nor its charge the stable one. The cell has one defect for about 100 O, and a uniform background cancels any charge. Its O are matched to the perfect film's by the least movement, which also names any vacant site, and a distance from the defect is from the nearest of that site and its H. r²SCAN and LAK are meta-GGAs, and HSE06 is a screened hybrid. A hyperfine coupling, as ESR or ENDOR sees it, is between the cell's one unpaired electron and a nucleus, with the atoms at rest, scalar relativity and no spin–orbit coupling. It has an isotropic (Fermi contact) part and a dipolar one, and its principal values include both. The core's polarisation is included for O, and left out for the metals. The nuclear g-factors are 5.586 for ¹H, −0.758 for ¹⁷O, 1.231 for ¹¹⁵In, 1.344 for ⁶⁹Ga and 0.350 for ⁶⁷Zn, from PySCF's table. An atom's spin is that within its own sphere, so the atoms' spins add up to less than one, and H's small sphere holds only about 37% of a neutral H atom's. The spread is the share of the atoms over which the spin lies, by the participation ratio of their spins' sizes. The pattern's standard deviation is that in field of all the ESR lines together, resolved splittings included, from the couplings of all the cell's In, Ga and H, taken as those isotopes, over all directions, at a g of 2 and in a much greater field. It isn't one line's width, and where one nucleus gives most of it, ESR may see separate lines. In, Ga and Zn count as bonded to O within 2.65, 2.35 and 2.5 Å, and to H within 2.45, 2.2 and 2.25, and H to O within 1.3. Such a form is almost never the stable one, and many sites have none. Of about 2,100, 99% lay over the mean of the two neighbouring charges in HSE06, and a neutral H atom by 1.7 to 3.2 eV. In eight small radicals in r²SCAN, each element's largest principal values were on average within 3% of those of PySCF with all electrons. In another, whose spin lies in a p orbital of O, r²SCAN's isotropic part there was 50% too large, and HSE06's 4%. At a Zn with spin in its d shell, the core's term that is left out can exceed the isotropic coupling. In six defects' cells in r²SCAN, four k-points moved the largest isotropic coupling by at most 3%, though in three the gap closed, so a larger cell, which wasn't tried, might not hold the electron so. LAK's and HSE06's values are at r²SCAN's structure, and would differ at their own. No second code has repeated a film. Against the largest principal values at ten nuclei, of interstitial Zn in ZnSe, H in CaF₂, muonium in MgO and the radicals ZnH, GaO and InO, HSE06's median miss was 5%, with eight within 30%, which passes our bars of 15% and three quarters. r²SCAN's was 5%, and LAK's 6%. But the only Ga and In among them, in GaO and InO, were 46 and 68% too small in HSE06, 30 and 44% in r²SCAN, and 10 and 12% in LAK. We found no measured coupling of a vacancy, or in a film. Sites with no such form, which can be most of them, give no value. Two sites that lead to one form count once, and a quantity is over those that have it in all its methods. The methods share their atoms, so they can agree on a difference that is only the sample's scatter."], "members": [{"member": "In:Ga:Zn = 2:1:3, cooled at 10 K/ps", "note": "Over 17 values, with a standard error of about 37.5. In 9, the form is shallow in r²SCAN, and may ionise in a larger cell. In 1, the form is a separate and much higher structure. In 3, the form lies over another that a wider search found at its site. In 1, the form relaxes to another structure in HSE06.", "r²SCAN": 236.2, "LAK": 243.4, "HSE06": 257.3}, {"member": "In:Ga:Zn = 5:1:3, cooled at 10 K/ps", "note": "Over 15 values, with a standard error of about 34.3. In 13, the form is shallow in r²SCAN, and may ionise in a larger cell. In 2, the form relaxes to another structure in HSE06. In 1, the form relaxes to another structure in HSE06, and ionises. In 1, the form lies over another that a wider search found at its site.", "r²SCAN": 167.8, "LAK": 166.3, "HSE06": 182.0}], "agreement": {"margin": 53.1, "all methods": {"on_each_member's_sign": {"agree": 2, "disagree": 0}, "on_each_pair's_order": {"agree": 1, "disagree": 0}}, "LAK against r²SCAN": {"on_each_member's_sign": {"agree": 2, "disagree": 0}, "on_each_pair's_order": {"agree": 1, "disagree": 0}, "mean_difference": 2.85, "mean_absolute_difference_as_percent_of_the_mean_size": 2.2, "mean_absolute_difference_in_changes_between_members_as_percent_of_their_mean_size": 12.7}, "HSE06 against r²SCAN": {"on_each_member's_sign": {"agree": 2, "disagree": 0}, "on_each_pair's_order": {"agree": 1, "disagree": 0}, "mean_difference": 17.7, "mean_absolute_difference_as_percent_of_the_mean_size": 8.7, "mean_absolute_difference_in_changes_between_members_as_percent_of_their_mean_size": 10.1}}}, {"quantity": "the mean over a film of ¹¹⁵In's isotropic coupling at the metal with the most spin at charge +1, in MHz", "methods_and_checks": ["Plane-wave PAW DFT in VASP 6.6.1, with the potentials In_d, Ga_d_GW, Zn, O and H, at 450 eV, in a periodic amorphous cell of about 72 metal atoms, made self-consistent at the one k-point (¼, ¼, ¼). Each run begins with a rough one in PBEsol, which in a charged cell gives a BRMIX warning, as it starts from neutral atoms. Every run is a single point at a structure that r²SCAN relaxed in our DFT code, in a cell that a learned potential had quenched. A defect's structure is a minimum from a search about one site. It needn't be the lowest there, nor its charge the stable one. The cell has one defect for about 100 O, and a uniform background cancels any charge. Its O are matched to the perfect film's by the least movement, which also names any vacant site, and a distance from the defect is from the nearest of that site and its H. r²SCAN and LAK are meta-GGAs, and HSE06 is a screened hybrid. A hyperfine coupling, as ESR or ENDOR sees it, is between the cell's one unpaired electron and a nucleus, with the atoms at rest, scalar relativity and no spin–orbit coupling. It has an isotropic (Fermi contact) part and a dipolar one, and its principal values include both. The core's polarisation is included for O, and left out for the metals. The nuclear g-factors are 5.586 for ¹H, −0.758 for ¹⁷O, 1.231 for ¹¹⁵In, 1.344 for ⁶⁹Ga and 0.350 for ⁶⁷Zn, from PySCF's table. An atom's spin is that within its own sphere, so the atoms' spins add up to less than one, and H's small sphere holds only about 37% of a neutral H atom's. The spread is the share of the atoms over which the spin lies, by the participation ratio of their spins' sizes. The pattern's standard deviation is that in field of all the ESR lines together, resolved splittings included, from the couplings of all the cell's In, Ga and H, taken as those isotopes, over all directions, at a g of 2 and in a much greater field. It isn't one line's width, and where one nucleus gives most of it, ESR may see separate lines. In, Ga and Zn count as bonded to O within 2.65, 2.35 and 2.5 Å, and to H within 2.45, 2.2 and 2.25, and H to O within 1.3. Such a form is almost never the stable one, and many sites have none. Of about 2,100, 99% lay over the mean of the two neighbouring charges in HSE06, and a neutral H atom by 1.7 to 3.2 eV. In eight small radicals in r²SCAN, each element's largest principal values were on average within 3% of those of PySCF with all electrons. In another, whose spin lies in a p orbital of O, r²SCAN's isotropic part there was 50% too large, and HSE06's 4%. At a Zn with spin in its d shell, the core's term that is left out can exceed the isotropic coupling. In six defects' cells in r²SCAN, four k-points moved the largest isotropic coupling by at most 3%, though in three the gap closed, so a larger cell, which wasn't tried, might not hold the electron so. LAK's and HSE06's values are at r²SCAN's structure, and would differ at their own. No second code has repeated a film. Against the largest principal values at ten nuclei, of interstitial Zn in ZnSe, H in CaF₂, muonium in MgO and the radicals ZnH, GaO and InO, HSE06's median miss was 5%, with eight within 30%, which passes our bars of 15% and three quarters. r²SCAN's was 5%, and LAK's 6%. But the only Ga and In among them, in GaO and InO, were 46 and 68% too small in HSE06, 30 and 44% in r²SCAN, and 10 and 12% in LAK. We found no measured coupling of a vacancy, or in a film. Sites with no such form, which can be most of them, give no value. Two sites that lead to one form count once, and a quantity is over those that have it in all its methods. The methods share their atoms, so they can agree on a difference that is only the sample's scatter."], "members": [{"member": "In:Ga:Zn = 2:1:3, cooled at 10 K/ps", "note": "Over 10 values, with a standard error of about 289. In 5, the form is shallow in r²SCAN, and may ionise in a larger cell. In 2, the form lies over another that a wider search found at its site. In 1, the form relaxes to another structure in HSE06.", "r²SCAN": 3309.0, "LAK": 3433.0, "HSE06": 3615.0}, {"member": "In:Ga:Zn = 5:1:3, cooled at 10 K/ps", "note": "Over 7 values, with a standard error of about 500. In 7, the form is shallow in r²SCAN, and may ionise in a larger cell. In 1, the form relaxes to another structure in HSE06, and ionises. In 1, the form relaxes to another structure in HSE06.", "r²SCAN": 2446.0, "LAK": 2489.0, "HSE06": 2645.0}], "agreement": {"margin": 708.0, "all methods": {"on_each_member's_sign": {"agree": 2, "disagree": 0}, "on_each_pair's_order": {"agree": 1, "disagree": 0}}, "LAK against r²SCAN": {"on_each_member's_sign": {"agree": 2, "disagree": 0}, "on_each_pair's_order": {"agree": 1, "disagree": 0}, "mean_difference": 83.5, "mean_absolute_difference_as_percent_of_the_mean_size": 2.9, "mean_absolute_difference_in_changes_between_members_as_percent_of_their_mean_size": 9.4}, "HSE06 against r²SCAN": {"on_each_member's_sign": {"agree": 2, "disagree": 0}, "on_each_pair's_order": {"agree": 1, "disagree": 0}, "mean_difference": 252.0, "mean_absolute_difference_as_percent_of_the_mean_size": 8.8, "mean_absolute_difference_in_changes_between_members_as_percent_of_their_mean_size": 12.4}}}, {"quantity": "the mean over a film of ⁶⁹Ga's isotropic coupling at the metal with the most spin at charge +1, in MHz", "methods_and_checks": ["Plane-wave PAW DFT in VASP 6.6.1, with the potentials In_d, Ga_d_GW, Zn, O and H, at 450 eV, in a periodic amorphous cell of about 72 metal atoms, made self-consistent at the one k-point (¼, ¼, ¼). Each run begins with a rough one in PBEsol, which in a charged cell gives a BRMIX warning, as it starts from neutral atoms. Every run is a single point at a structure that r²SCAN relaxed in our DFT code, in a cell that a learned potential had quenched. A defect's structure is a minimum from a search about one site. It needn't be the lowest there, nor its charge the stable one. The cell has one defect for about 100 O, and a uniform background cancels any charge. Its O are matched to the perfect film's by the least movement, which also names any vacant site, and a distance from the defect is from the nearest of that site and its H. r²SCAN and LAK are meta-GGAs, and HSE06 is a screened hybrid. A hyperfine coupling, as ESR or ENDOR sees it, is between the cell's one unpaired electron and a nucleus, with the atoms at rest, scalar relativity and no spin–orbit coupling. It has an isotropic (Fermi contact) part and a dipolar one, and its principal values include both. The core's polarisation is included for O, and left out for the metals. The nuclear g-factors are 5.586 for ¹H, −0.758 for ¹⁷O, 1.231 for ¹¹⁵In, 1.344 for ⁶⁹Ga and 0.350 for ⁶⁷Zn, from PySCF's table. An atom's spin is that within its own sphere, so the atoms' spins add up to less than one, and H's small sphere holds only about 37% of a neutral H atom's. The spread is the share of the atoms over which the spin lies, by the participation ratio of their spins' sizes. The pattern's standard deviation is that in field of all the ESR lines together, resolved splittings included, from the couplings of all the cell's In, Ga and H, taken as those isotopes, over all directions, at a g of 2 and in a much greater field. It isn't one line's width, and where one nucleus gives most of it, ESR may see separate lines. In, Ga and Zn count as bonded to O within 2.65, 2.35 and 2.5 Å, and to H within 2.45, 2.2 and 2.25, and H to O within 1.3. Such a form is almost never the stable one, and many sites have none. Of about 2,100, 99% lay over the mean of the two neighbouring charges in HSE06, and a neutral H atom by 1.7 to 3.2 eV. In eight small radicals in r²SCAN, each element's largest principal values were on average within 3% of those of PySCF with all electrons. In another, whose spin lies in a p orbital of O, r²SCAN's isotropic part there was 50% too large, and HSE06's 4%. At a Zn with spin in its d shell, the core's term that is left out can exceed the isotropic coupling. In six defects' cells in r²SCAN, four k-points moved the largest isotropic coupling by at most 3%, though in three the gap closed, so a larger cell, which wasn't tried, might not hold the electron so. LAK's and HSE06's values are at r²SCAN's structure, and would differ at their own. No second code has repeated a film. Against the largest principal values at ten nuclei, of interstitial Zn in ZnSe, H in CaF₂, muonium in MgO and the radicals ZnH, GaO and InO, HSE06's median miss was 5%, with eight within 30%, which passes our bars of 15% and three quarters. r²SCAN's was 5%, and LAK's 6%. But the only Ga and In among them, in GaO and InO, were 46 and 68% too small in HSE06, 30 and 44% in r²SCAN, and 10 and 12% in LAK. We found no measured coupling of a vacancy, or in a film. Sites with no such form, which can be most of them, give no value. Two sites that lead to one form count once, and a quantity is over those that have it in all its methods. The methods share their atoms, so they can agree on a difference that is only the sample's scatter."], "members": [{"member": "In:Ga:Zn = 2:1:3, cooled at 10 K/ps", "note": "Over 6 values, with a standard error of about 188. In 1, the form is a separate and much higher structure. In 3, the form is shallow in r²SCAN, and may ionise in a larger cell. In 1, the form lies over another that a wider search found at its site.", "r²SCAN": 1283.0, "LAK": 1347.0, "HSE06": 1312.0}, {"member": "In:Ga:Zn = 5:1:3, cooled at 10 K/ps", "note": "Over 4 values, with a standard error of about 170. In 2, the form is shallow in r²SCAN, and may ionise in a larger cell. In 1, the form relaxes to another structure in HSE06.", "r²SCAN": 983.0, "LAK": 1016.0, "HSE06": 1023.0}], "agreement": {"margin": 266.0, "all methods": {"on_each_member's_sign": {"agree": 2, "disagree": 0}, "on_each_pair's_order": {"agree": 1, "disagree": 0}}, "LAK against r²SCAN": {"on_each_member's_sign": {"agree": 2, "disagree": 0}, "on_each_pair's_order": {"agree": 1, "disagree": 0}, "mean_difference": 48.5, "mean_absolute_difference_as_percent_of_the_mean_size": 4.3, "mean_absolute_difference_in_changes_between_members_as_percent_of_their_mean_size": 10.3}, "HSE06 against r²SCAN": {"on_each_member's_sign": {"agree": 2, "disagree": 0}, "on_each_pair's_order": {"agree": 1, "disagree": 0}, "mean_difference": 34.5, "mean_absolute_difference_as_percent_of_the_mean_size": 3.0, "mean_absolute_difference_in_changes_between_members_as_percent_of_their_mean_size": 3.7}}}]}